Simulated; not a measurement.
{"formula": "VNiGe", "space_group": "P2_1/m", "property": "orbital make-up of the electronic states", "method": {"name": "r²SCAN, with Löwdin's projections of the states", "program": "our DFT code", "known_error": "In our tests on 61 crystals, our DFT code and VASP agreed within 0.05 eV on a centre and 1 point on a share nine times in ten, but another choice of orbitals often changes a share by 10 to 60% of itself, and typically moves a centre by 0.1 eV, or by 0.3 for an early metal's d and 0.7 for a metal's p."}, "notes": ["Our DFT code projects the states on free atoms' orbitals, made orthogonal by Löwdin's method, and our own script averages over energy, so counts and shares are approximate.", "A shell's centre is the mean energy of the middle 80% of its filled states, over all its element's atoms, and its marks are the means around their 10% and 90% points. Its count includes its share of the bonds, so a formally empty shell has one too.", "Energies are from the Fermi level, and states are counted down to −12 eV, or −17 for V 3d, Ge 4s and Ge 4p. A shell may have gaps between its marks, so its centre is a mean and needn't be a level. Weight in a distant band can pull a mark far out, and the centre too.", "Densities of states are of both spins, and are converged to about 5%, except beside narrow peaks and in dips. Those at the Fermi level are averaged over about 0.1 eV, so beside a steep edge they take in its tail.", "The rest of the states lies in shells that aren't named, such as most elements' outer s, or in no orbital, as between the atoms. Most metals' empty p shells aren't projected on, so their neighbours' counts and shares take in part of that weight.", "The remaining notes are on the crystal's structure and ground state.", "r²SCAN can give a metal moments that are too large, or that the real one lacks, and can choose the wrong order.", "r²SCAN's large moments on V made several metals' volumes over 5% too large in our tests."], "caution": "The crystal's structure or ground state is in some doubt; see the notes after the results.", "structure": {"cell": {"a": 6.1, "b": 3.72, "c": 10.425, "beta": 90.01}, "sites": [["V", "2e", 0.0195, 0.25, 0.2094], ["V", "2e", 0.5292, 0.25, 0.1246], ["V", "2e", 0.6632, 0.25, 0.4179], ["Ni", "2e", 0.0026, 0.25, 0.5884], ["Ni", "2e", 0.1434, 0.25, 0.9624], ["Ni", "2e", 0.6383, 0.25, 0.702], ["Ge", "2e", 0.247, 0.25, 0.4145], ["Ge", "2e", 0.2674, 0.25, 0.7494], ["Ge", "2e", 0.7603, 0.25, 0.9159]], "relaxed_in": "r²SCAN", "starting_structure": "a calculated one from the Alexandria database"}, "values": {"filled_shells": {"V 3d": {"electrons_per_atom": 3.9, "centre_eV": -1.83, "lower_mark_eV": -4.7, "upper_mark_eV": -0.4}, "Ni 3d": {"electrons_per_atom": 8.9, "centre_eV": -2.44, "lower_mark_eV": -4.1, "upper_mark_eV": -1.1}, "Ge 4s": {"electrons_per_atom": 1.4, "centre_eV": -9.82, "lower_mark_eV": -11.2, "upper_mark_eV": -6.0}, "Ge 4p": {"electrons_per_atom": 3.3, "centre_eV": -4.01, "lower_mark_eV": -6.1, "upper_mark_eV": -1.5}}, "states_at_the_fermi_level_per_eV_per_atom": 0.59, "mean_states_per_eV_per_atom_in_ranges_from_the_fermi_level": {"−1.5 to 0 eV": 0.86, "−0.3 to 0 eV": 0.51, "0 to 0.3 eV": 0.74, "0 to 1.5 eV": 0.77}, "shares_at_the_fermi_level_percent": {"V 3d": 62, "Ni 3d": 27, "Ge 4p": 8, "Ge 4s": 1, "the rest": 3}, "states_at_the_fermi_level_per_eV_per_atom_of_its_element": {"V 3d": 1.09, "Ni 3d": 0.47, "Ge 4s": 0.015, "Ge 4p": 0.14}}, "ground_state": {"method": "r²SCAN", "program": "our DFT code", "energy_above_hull_meV_per_atom": 16, "magnetic_order": "antiferromagnetic"}, "notes_on_the_results": {"notes": ["Within 1.5 eV of the Fermi level the density of states, per eV and atom and averaged over about 0.1 eV, is highest (1.18) at −1.15 eV. Within 1.5 eV of the Fermi level it is lowest (0.49) at −0.15 eV.", "The remaining notes are on the crystal's structure and ground state.", "The crystal lies 16 meV per atom above another structure of this formula, one from the Materials Project in space group Pnma.", "In its magnetic order, a distortion shifts atoms by up to 0.03 Å, which is averaged out in the structure that is given."]}, "run_times": {"this_property": ["Our DFT code, r²SCAN single point with density of states (36 atoms, 120 k-points, 693-point k-mesh for the density of states, spin-polarised): 15 min on 16 vCPUs (Intel Xeon)."]}}